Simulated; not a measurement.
{"formula": "ZrWGe", "space_group": "Pnma", "property": "electric field gradients and quadrupole couplings", "method": {"name": "r²SCAN", "program": "dft", "known_error": "In our tests on 74 crystals, 83 quadrupole couplings of various elements lay typically 10% from the measured ones, and within 25% four times in five, though small ones can be far off."}, "notes": ["The gradients are for atoms at rest. Vzz is the tensor's principal value of largest size. A coupling is the size of eQVzz/h, for the isotope's tabulated quadrupole moment Q (Stone, IAEA, INDC(NDS)-0833, 2021).", "Spin–orbit coupling is left out, which can move the gradients at and beside W. In our tests it moved some heavy elements' by next to nothing, and Bi's in Bi₂Se₃ by over half.", "We haven't compared a gradient at W with measurement, so the known error doesn't cover it."], "caution": "Some of these results are doubtful; see the notes after them.", "structure": {"cell": {"a": 7.013, "b": 3.588, "c": 8.325}, "sites": [["Zr", "4c", 0.0464, 0.25, 0.1669], ["W", "4c", 0.1269, 0.25, 0.5579], ["Ge", "4c", 0.2505, 0.25, 0.8587]], "relaxed_in": "r²SCAN", "starting_structure": "a calculated one from the Alexandria database"}, "values": {"sites": {"Zr": {"Vzz_1e21_V_per_m2": 3.43, "asymmetry": 0.42, "isotope": "91Zr", "quadrupole_coupling_size_MHz": 14.6, "highest_NQR_line_MHz": 4.24}, "W": {"Vzz_1e21_V_per_m2": -19.3, "asymmetry": 0.37}, "Ge": {"Vzz_1e21_V_per_m2": -2.41, "asymmetry": 0.54, "Vzz_axis": "towards a neighbouring W", "isotope": "73Ge", "quadrupole_coupling_size_MHz": 11.4, "highest_NQR_line_MHz": 1.86}}}, "ground_state": {"method": "r²SCAN", "program": "dft", "energy_above_hull_meV_per_atom": 52, "magnetic_order": "none"}, "notes_on_the_results": {"notes": ["By Löwdin's projections, Ge's p orbital along the axis of Vzz holds 1.10 electrons, and the two across it 1.05 each on average. These counts move charge from anions to cations, so they compare only between sites with like neighbours, and to about 0.03 electron. In our tests an imbalance of under 0.2 electron followed the gradient poorly.", "At Zr and W, a coarser mesh of k-points may change the gradient by up to a quarter, or by 0.04 × 10²¹ V/m² where it is small."]}, "run_times": {"this_property": ["r²SCAN single point with electric field gradients (12 atoms, 910 k-points): 18 s on 16 vCPUs (AMD EPYC).", "r²SCAN single point with electric field gradients (12 atoms, 400 k-points): 28 s on 4 vCPUs (AMD EPYC).", "r²SCAN single point (12 atoms, 400 k-points): 41 s on 4 vCPUs (AMD EPYC).", "Together these used 9.4 vCPU-minutes."]}}